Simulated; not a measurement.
{"formula": "V3WCr4", "space_group": "P4/mmm", "property": "plasma frequency and Fermi velocity", "method": {"name": "r²SCAN", "program": "The DFT code and BoltzTraP2 26.3.1", "known_error": "In our tests on 28 metals, its plasma frequencies missed the measured ones by 13% in the median and were mostly too high, most of all in the magnets Fe and FeSn, at 1.7 and 2.6 times the measured."}, "notes": ["BoltzTraP2 interpolated the bands from 1728 irreducible k-points. The sums over the Fermi surface are at 300 K, without spin–orbit coupling. The plasma frequency is Drude's, unscreened. All electrons are taken to have one mean free path λ, which isn't calculated. Correlations that make electrons heavier are left out.", "These are the figures of the magnetic order that is given, and can change much with that order.", "The remaining notes are on the crystal's structure and ground state.", "r²SCAN puts the magnetic metals Cr, Fe and Co too low in energy beside many of their compounds, so one that has been made can seem unstable, most of all where that element is among its competing phases.", "r²SCAN can give a metal moments that are too large, or that the real one lacks, and can choose the wrong order."], "values": {"plasma_frequency_eV": 5.06, "rms_fermi_velocity_1e5_m_per_s": 4.07, "resistivity_times_mean_free_path_1e-16_ohm_m2": 8.89, "lowest_plasma_frequency_eV": 3.85, "highest_plasma_frequency_eV": 5.57, "resistivity_times_mean_free_path_along_best_axis_1e-16_ohm_m2": 7.1, "resistivity_times_mean_free_path_along_worst_axis_1e-16_ohm_m2": 18.0}, "structure": {"cell": {"a": 2.956, "c": 11.799}, "sites": [["V", "1a", 0, 0, 0], ["V", "2g", 0, 0, 0.2484], ["W", "1b", 0, 0, 0.5], ["Cr", "2h", 0.5, 0.5, 0.1243], ["Cr", "2h", 0.5, 0.5, 0.3709]], "relaxed_in": "r²SCAN", "starting_structure": "a calculated one from the Alexandria database"}, "ground_state": {"method": "r²SCAN", "program": "dft", "energy_above_hull_meV_per_atom": 70, "magnetic_order": "antiferromagnetic"}, "notes_on_the_results": {"notes": ["The plasma frequency is 5.57 eV in the ab plane and 3.85 along c, with a root mean square of 5.06. On their own k-mesh, these sums have 0.76 states per eV and atom at the Fermi level.", "The resistivity times λ is 7.10 × 10⁻¹⁶ Ω m² in the ab plane and 18.0 along c, with a harmonic mean of 8.89."]}, "run_times": {"this_property": ["r²SCAN single point with band energies, 13 runs (16 atoms, 576 k-points, spin-polarised): from 51 s (bands at 288 k-points) to 4.2 min (bands at 320 k-points) on 16 vCPUs (Intel Xeon), summing to 25 min.", "BoltzTraP2, band interpolation and Boltzmann transport, 5 runs (16 atoms, 28 bands): from 9 s (56 irreducible k-points) to 34 s (1,728 irreducible k-points) on 4 vCPUs (Intel Xeon), summing to 74 s.", "Together these used 6.8 vCPU-hours."]}}